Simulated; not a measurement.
{"formula": "C6H8N2O4", "space_group": "P2_1/c", "property": "effective masses", "method": {"name": "r²SCAN+rVV10 without spin–orbit coupling or phonons, as the bare bands' conductivity masses, averaged over each edge's carriers at 300 K", "program": "The DFT code and BoltzTraP2 26.3.1"}, "notes": ["A carrier's mass is the harmonic mean over directions.", "The distance to the next band is the least at one k-point, among the states within 0.1 eV of the edge.", "Values are capped at 50 mₑ. A heavier mass is only rough, and the interpolation's noise can make it far too light.", "Coordinates of k are in the reciprocal axes of the conventional cell.", "The remaining notes are on the crystal's structure and ground state.", "In a crystal of molecules, the gap in r²SCAN+rVV10 was typically 35 to 45% narrower than by G₀W₀ in our tests."], "caution": "Some of these results are doubtful; see the notes after them.", "structure": {"cell": {"a": 3.493, "b": 7.218, "c": 14.901, "beta": 82.17}, "sites": [["C", "4e", 0.0062, 0.0495, 0.4134], ["C", "4e", 0.1179, 0.1252, 0.5565], ["C", "4e", 0.325, -0.0012, 0.813], ["H", "4e", 0.0111, 0.091, 0.3435], ["H", "4e", 0.216, 0.2739, 0.102], ["H", "4e", 0.2763, 0.1274, 0.9276], ["H", "4e", 0.4254, 0.6331, 0.281], ["O", "4e", 0.1819, 0.1214, 0.7722], ["O", "4e", 0.3766, 0.0041, 0.8986], ["N", "4e", 0.1239, 0.1738, 0.47]], "relaxed_in": "r²SCAN+rVV10", "starting_structure": "a measured one from the Crystallography Open Database"}, "values": {"electron_mass_mₑ": 6.4, "electron_masses_by_direction_mₑ": {"along a": 2.7, "along b": 9.9, "normal to the ab plane": "over 50"}, "electron_density_of_states_mass_mₑ": 8.2, "effective_density_of_conduction_states_at_300_K_per_cm3": 5.9e+20, "conduction_bottom_at": "zone-boundary point k = (0.5, 0.5, 0.5)", "distance_to_the_next_conduction_band_eV": 0.0, "hole_mass_mₑ": 8.9, "hole_masses_by_direction_mₑ": {"along c": 4.6, "along b": 9.4, "normal to the bc plane": "over 50"}, "hole_density_of_states_mass_mₑ": 14, "effective_density_of_valence_states_at_300_K_per_cm3": 1.3e+21, "valence_top_at": "near k = (0.2, 0, 0.13)", "distance_to_the_next_valence_band_eV": 0.0}, "ground_state": {"method": "r²SCAN+rVV10", "program": "dft", "energy_above_hull_meV_per_atom": 242, "magnetic_order": "none"}, "notes_on_the_results": {"notes": ["Electrons, whose edge lies at the zone-boundary point k = (0.5, 0.5, 0.5): 2.70 mₑ along a, 9.93 along b and 2600 normal to the ab plane, with a harmonic mean of 6.37. Their density-of-states mass, with all bands and valleys, is 8.23 mₑ. Two bands meet at the edge, to within 5 meV.", "Holes, whose edge lies at a point near k = (0.2, 0, 0.13): 4.62 mₑ along c, 9.41 along b and 70 normal to the bc plane, with a harmonic mean of 8.90. Their density-of-states mass, with all bands and valleys, is 13.7 mₑ. At the edge's own wavevector, the next band lies 0.13 eV lower. Among the states within 0.1 eV of the edge, that vertical distance falls to zero.", "HSE06 puts the valence top at Γ, so the holes' masses may differ from these.", "The remaining notes are on the crystal's structure and ground state.", "The crystal's relaxation moved far from the starting structure.", "Its volume ends 11% smaller and its cell's c ends 8% shorter than in the measured structure from which it began. The calculation leaves out thermal and zero-point expansion.", "Learned potentials relaxed some other structures of this formula and put them higher, and DFT didn't calculate them, so one may still be lower."], "on_the_method": {"known_error": "We have no test on crystals of molecules or on bands as narrow as its electrons' and holes', whose masses depend strongly on the functional, and whose real carriers often hop as small polarons."}}, "run_times": {"this_property": ["r²SCAN+rVV10 single point with band energies, 6 runs (40 atoms, 36 k-points): from 7 s (bands at 2 k-points) to 24 s (bands at 320 k-points) on 16 vCPUs (AMD EPYC), summing to 98 s.", "BoltzTraP2, band interpolation and Boltzmann transport (40 atoms, 10 bands, 533 irreducible k-points): 4 s on 4 vCPUs (AMD EPYC).", "Together these used 26 vCPU-minutes."]}}